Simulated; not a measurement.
{"molecule": "BrF2", "what": "The cross section and rate for the ionisation of bromine difluoride by electrons, with its polarisability, in the gas", "formula": "BrF2", "about": "Each species is calculated as one molecule in vacuum, in its lowest form found. Molecules are chosen to fill series, and some have never been made.", "series": ["The ions of MF2, in the gas", "The ions of BrFₙ, in the gas"], "method": {"structure": "The lowest form found of the neutral, a doublet, from starts that the learned potential OrbMol-v2 proposed. It was relaxed in ωB97X-D3(BJ), in PySCF.", "cross_section": "The binary-encounter-Bethe (BEB) model of Kim and Rudd (Phys. Rev. A 50, 3954), a formula with no fitted constant, on the binding and kinetic energies of Hartree–Fock orbitals from PySCF 2.15.1. Those are in def2-TZVP. The level with the largest share (93%) of the orbital that ωB97X-D3(BJ)'s ion lacks is moved to ωB97M-V's vertical ionisation energy, as is any that lies above that, and the others keep Hartree–Fock's energies, which are often too deep. The rates depend strongly on those levels, so they're rougher than the peak. It's the total over all the ions that a collision gives, but leaves out excitation followed by autoionisation. Orbitals of like energies are listed together. Atoms beyond Ne have that basis uncontracted, and SBKJC core potentials, after Huo and Kim (Chem. Phys. Lett. 319, 576). Ionisation from those cores is left out.", "on_G₀W₀'s_levels": "The same sum, on ωB97X-D3(BJ)'s orbitals in that basis, with their binding energies from PySCF's G₀W₀ (density-fitted, by analytic continuation), and with no level moved. Each estimates a band of the photoelectron spectrum, without spin–orbit coupling, though beyond about 20 eV a real band often breaks up into satellites. Levels that DFT puts deeper than 40 eV only keep DFT's energies, and are marked so. A level's make-up is Löwdin's, in the free atoms' orbitals. Each spin has levels of its own, which only roughly stand for the ion's multiplets.", "dipole_and_polarisability": "ωB97M-V without its VV10 term, in PySCF, with all electrons in x2c-TZVPPall and diffuse functions. The polarisability is the electronic part alone, from the dipole in small static fields."}, "checks_against_measurements": ["On 13 measured peak cross sections of main-group molecules (etchants, CO2 and halides of Si, Ga, Ge and Sn), BEB on Hartree–Fock's levels is off by a mean of 1.54 Å² (20.6%), and it misses the limits that were set beforehand (20% in values, 50% in their differences, and 85% of those with the right sign). Its mean signed error is -9.8%, and its largest is 3.71 Å². Its differences between related molecules are 38% off, and 10 of the 11 that are clearly not zero have the right sign. On those 13, BEB on G₀W₀'s levels is off by 22.7%, and misses the limits too. On 7 more (alcohols, oxides of nitrogen and C2H2), which are too few to judge, the two are off by 12.5% and 20.6%, or 16.1% and 19.5% with a rough value for SiMe4.", "The rates, and the cross sections away from the peak, aren't checked.", "On 240 measured photoelectron bands up to 20 eV, of 50 small closed-shell molecules with no metal (matched in order), G₀W₀ is off by a mean of 0.24 eV (1.6%) and at most 1.0 eV, which passes the limit of 3% that was set beforehand. On 58 measured first bands of closed shells, many with heavy atoms, G₀W₀ is off by a mean of 0.15 eV (1.3%) and at most 0.5 eV, which passes the limit of 3% that was set beforehand. Radicals' aren't checked.", "On 16 measured polarisabilities (of hydrides, halides, three metallocenes and OsO4), ωB97M-V is off by a mean of 0.31 Å³ (3.6%), which passes the limit of 6% that was set beforehand, as do its trends. It had no case like this one, so this counts as unchecked."], "vertical_ionisation_energy_eV": {"ωB97M-V": 12.07, "PBE0-D3(BJ)": 11.94, "r²SCAN-D4": 11.68, "B2GP-PLYP-D3(BJ)": 12.17, "CCSD(T)": 12.01}, "Hartree–Fock_orbitals_[binding_eV,kinetic_eV,electrons]": [[12.9, 37.8, 1, "moved to the ionisation energy"], [13.4, 38.3, 1], [14.3, 47.2, 1], [14.4, 62.2, 1], [16.4, 78.3, 2], [17.6, 75.9, 1], [18.1, 84.5, 2], [18.5, 84.1, 1], [18.8, 69.8, 2], [19.7, 65.7, 2], [21.1, 70.9, 1], [29.0, 30.8, 1], [31.0, 30.8, 1], [42.4, 99.3, 2], [43.6, 101.8, 2], [715.9, 1013.5, 4]], "BEB_cross_section_Å²": {"15 eV": 0.185, "20 eV": 0.884, "30 eV": 2.51, "50 eV": 4.24, "70 eV": 4.92, "100 eV": 5.16, "200 eV": 4.56, "500 eV": 2.92, "1000 eV": 1.83}, "its_peak": {"eV": 102, "Å²": 5.16}, "BEB_rate_coefficient_for_Maxwellian_electrons_m³_per_s": {"kT = 2 eV": {"value": 2.7e-17, "with_the_methods'_highest_and_lowest_ionisation_energies": [2.7e-17, 3.1e-17]}, "kT = 3 eV": {"value": 3.5e-16, "with_the_methods'_highest_and_lowest_ionisation_energies": [3.5e-16, 3.8e-16]}, "kT = 5 eV": {"value": 3.4e-15, "with_the_methods'_highest_and_lowest_ionisation_energies": [3.3e-15, 3.5e-15]}, "kT = 10 eV": {"value": 2.4e-14, "with_the_methods'_highest_and_lowest_ionisation_energies": [2.4e-14, 2.5e-14]}}, "on_G₀W₀'s_levels": {"G₀W₀_levels_[binding_eV,kinetic_eV,electrons,make-up]": [[12.0, 49.2, 1, "66% Br 4p, 34% F 2p"], [12.4, 50.2, 1, "65% Br 4p, 35% F 2p"], [12.5, 58.3, 1, "55% Br 4p, 42% F 2p"], [14.1, 79.2, 1, "80% F 2p"], [14.5, 82.8, 2, "92% F 2p"], [15.3, 84.5, 2, "99% F 2p"], [15.6, 61.5, 1, "70% F 2p, 29% Br 4p"], [15.6, 84.9, 1, "99% F 2p"], [16.3, 59.0, 2, "66% F 2p, 34% Br 4p"], [16.8, 55.0, 1, "58% F 2p, 41% Br 4p"], [18.0, 66.0, 1, "69% F 2p, 24% Br 4p"], [18.5, 68.1, 1, "71% F 2p, 22% Br 4p"], [26.1, 35.7, 1, "75% Br 4s"], [27.1, 35.8, 1, "76% Br 4s"], [36.4, 100.0, 3, "88% F 2s"], [37.0, 94.0, 1, "85% F 2s"], [674.1, 1012.9, 4, "100% F 1s", "DFT's"]], "BEB_cross_section_Å²": {"15 eV": 0.277, "20 eV": 1.36, "30 eV": 3.25, "50 eV": 5.19, "70 eV": 5.9, "100 eV": 6.11, "200 eV": 5.33, "500 eV": 3.38, "1000 eV": 2.11}, "its_peak": {"eV": 97, "Å²": 6.11}, "BEB_rate_coefficient_for_Maxwellian_electrons_m³_per_s": {"kT = 2 eV": 4.3e-17, "kT = 3 eV": 5.2e-16, "kT = 5 eV": 4.7e-15, "kT = 10 eV": 3.1e-14}, "agreement": "Its first level, at 12.00 eV, is 1% below ωB97M-V's vertical ionisation energy. Its peak is 18% above that on Hartree–Fock's levels, and its rate at kT = 3 eV is 49% above theirs."}, "in_ωB97M-V": {"dipole_moment_D": 0.9, "mean_polarisability_Å³": 4.53}, "atoms_in_ωB97X-D3(BJ)_Å": "Br 0.000 0.000 0.000; F -1.280 0.176 1.288; F 1.479 -0.741 -0.768", "run_times": ["ωB97X-D3(BJ) relaxations of a neutral species, with its vibrations, and its single points in four functionals and with spin–orbit coupling, and its ions at that structure, its Hartree–Fock orbitals and its dipole in small fields, in PySCF (3 atoms): 158 s on 4 vCPUs (AMD EPYC).", "ωB97X-D3(BJ) single points of a neutral and its cation, with the neutral's Hartree–Fock orbitals and G0W0 levels, in PySCF (3 atoms): 27 s on 4 vCPUs (AMD EPYC)."]}